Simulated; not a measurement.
{"formula": "AlP", "space_group": "F-43m", "property": "the elastic constants, and the bulk, shear and Young's moduli", "method": {"name": "small strains, starting from the crystal as relaxed in BEEF-vdW", "program": "VASP 6.6.1", "run_in": "BEEF-vdW", "as_run": ["VASP strained the relaxed crystal, in BEEF-vdW."], "in_general": "The cell is strained slightly along each independent direction, its atoms are relaxed, and the elastic constants are read from the stresses, in the ground state's own method and magnetic order. The moduli are Hill's means for a dense polycrystal at 0 K. They say how a perfect crystal gives at first, and nothing of when it yields or breaks. Our DFT code, VASP or ABINIT gives the forces and stresses, and our own scripts fit the constants to them. Outside our DFT code they also relax the atoms, and they correct VASP's stress for its cutoff."}, "notes": ["VASP strained the relaxed crystal, in BEEF-vdW."], "values": {"bulk_modulus_in_GPa": 84, "shear_modulus_in_GPa": 49, "Young's_modulus_in_GPa": 123}, "structure": {"cell": {"a": 5.505}, "sites": [["Al", "4a", 0, 0, 0], ["P", "4c", 0.25, 0.25, 0.25]], "relaxed_in": "BEEF-vdW", "starting_structure": "a measured one from the Crystallography Open Database"}, "notes_on_the_results": {"notes": ["Elastic constants in GPa (atoms relaxed under strains of about 1%): C₁₁ = 128, C₁₂ = 61.4, C₄₄ = 63.3.", "A polycrystal, by Hill's mean: bulk modulus 83.7 GPa, shear modulus 49.1 GPa, Young's modulus 123 GPa, Poisson's ratio 0.25."]}, "run_times": {"this_calculation": ["The learned potential PET-OMat, finite-difference Hessian to precondition DFT's relaxation, 2 runs (2 atoms): 7 to 9 s each on 4 vCPUs (AMD EPYC).", "VASP, BEEF-vdW relaxation in a fixed cell for the elastic constants, 2 runs (2 atoms, 432 k-points, 2 steps): 28 to 29 s each on 16 vCPUs (AMD EPYC).", "Together these used 16 vCPU-minutes."]}}